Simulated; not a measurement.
{"formula": "CaNi2Si2", "space_group": "I4/mmm", "property": "shifts of the vibrations at Γ with pressure", "method": {"name": "harmonic modes at Γ, from force constants by perturbation theory in r²SCAN, in cells with 2% less and more volume, with the shape and atoms relaxed", "program": "The DFT code, with our own scripts for the modes and their slopes", "known_error": "In our only test on a metal, Sb, the slope was nearly twice the measured one, while in 14 insulators without moments, half of 62 measured slopes, all under 10 cm⁻¹ per GPa, were met within 0.4."}, "notes": ["A Grüneisen parameter is −d ln ν/d ln V, and a slope is that times the frequency over the bulk modulus, both at zero pressure and 0 K.", "In our tests, two codes' Grüneisen parameters differed by up to 0.15 for lines above 170 cm⁻¹, and mostly by up to 0.4 for those from 90 to 150, and none under 90 was compared. For a line near 90 cm⁻¹ that pressure softens fast, they were −5.9 and −4.4.", "In our tests on 20 non-magnetic metals in r²SCAN, 1.5 times the k-points along each axis changed the highest line's Grüneisen parameter by 3% or less in 18, and by 10 and 14% in the other two.", "The k-points can move a metal's low modes far: in our tests a denser mesh raised one by half in one metal, and made a large imaginary one real in another."], "caution": "Some of these results are doubtful; see the notes after them.", "structure": {"cell": {"a": 3.96, "c": 9.65}, "sites": [["Ca", "2a", 0, 0, 0], ["Ni", "4d", 0, 0.5, 0.25], ["Si", "4e", 0, 0, 0.369]], "relaxed_in": "r²SCAN", "starting_structure": "a calculated one from the Materials Project"}, "values": {"highest_mode_slope_cm-1_per_GPa": 4.3, "highest_mode_gruneisen_parameter": 1.35, "least_gruneisen_parameter_of_modes_from_50_cm-1": 1.19, "modes": [{"frequency_cm-1": 150, "symmetry": "Eg", "allowed_in": "Raman", "gruneisen_parameter": 2.1, "slope_cm-1_per_GPa": 2.8, "kinetic_energy_and_motion": "Ni 82%, Si 18%"}, {"frequency_cm-1": 197, "symmetry": "B1g", "allowed_in": "Raman", "gruneisen_parameter": 1.2, "slope_cm-1_per_GPa": 2.1, "kinetic_energy_and_motion": "Ni 100%"}, {"frequency_cm-1": 205, "symmetry": "Eu", "allowed_in": "infrared", "gruneisen_parameter": 1.82, "slope_cm-1_per_GPa": 3.3, "kinetic_energy_and_motion": "Ca 76%, Ni 24%"}, {"frequency_cm-1": 217, "symmetry": "A2u", "allowed_in": "infrared", "gruneisen_parameter": 1.68, "slope_cm-1_per_GPa": 3.2, "kinetic_energy_and_motion": "Ca 81%, Ni 16%"}, {"frequency_cm-1": 327, "symmetry": "A1g", "allowed_in": "Raman", "gruneisen_parameter": 2.93, "slope_cm-1_per_GPa": 8.5, "kinetic_energy_and_motion": "Si 100%"}, {"frequency_cm-1": 331, "symmetry": "A2u", "allowed_in": "infrared", "gruneisen_parameter": 1.19, "slope_cm-1_per_GPa": 3.5, "kinetic_energy_and_motion": "Si 70%, Ni 29%; stretches Ni–Si"}, {"frequency_cm-1": 357, "symmetry": "Eg", "allowed_in": "Raman", "gruneisen_parameter": 1.24, "slope_cm-1_per_GPa": 3.9, "kinetic_energy_and_motion": "Si 82%, Ni 18%; stretches Ni–Si"}, {"frequency_cm-1": 358, "symmetry": "Eu", "allowed_in": "infrared", "gruneisen_parameter": 1.35, "slope_cm-1_per_GPa": 4.3, "kinetic_energy_and_motion": "Si 74%, Ni 21%; stretches Ni–Si"}], "bulk_modulus_GPa": 113, "percent_change_of_axes_for_1_percent_of_volume": {"a": 0.35, "c": 0.29}}, "ground_state": {"method": "r²SCAN", "program": "dft", "energy_above_hull_meV_per_atom": 0, "magnetic_order": "none"}, "notes_on_the_results": {"notes": ["If it's really a metal, free electrons largely hide the infrared lines.", "A separate calculation of its harmonic spectrum, by frozen waves, found no imaginary mode at its own wavevectors."]}, "run_times": {"this_property": ["r²SCAN relaxation in a fixed cell, 7 runs (5 atoms, 1,125 k-points): from 9 s (1 step) to 15 s (3 steps) on 4 vCPUs (AMD EPYC), summing to 85 s.", "r²SCAN DFPT Γ-point phonons with their ground state, 3 runs (5 atoms, 1,125 k-points): 1.9 to 2.0 min each on 16 vCPUs (AMD EPYC), summing to 5.8 min.", "Together these used 98 vCPU-minutes."]}}